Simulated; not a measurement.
{"formula": "Ag2CdO4", "space_group": "I4_1/amd", "property": "spin–orbit splittings at the band edges", "method": {"name": "r²SCAN with spin–orbit coupling", "program": "dft", "known_error": "In our tests on 11 semiconductors with no atom heavier than tellurium, r²SCAN's split-off energies were typically 5% under the measured ones (in Carrier and Wei, arXiv:cond-mat/0403409), while its gaps are usually too narrow, and its spin splittings have had only one test against measurement (Sakano et al., arXiv:1205.3005)."}, "notes": ["The bands, and so the gap, were made self-consistent with spin–orbit coupling, with no atom moved.", "The crystal has an inversion, which with time reversal keeps every level twofold, so no band's spins are split.", "Coordinates of k are in the reciprocal axes of the conventional cell.", "The remaining notes are on the crystal's structure and ground state.", "The gap of an oxide of Zn, Cd, In or tetravalent Sn in r²SCAN is often half the real one."], "values": {"r²SCAN_gap_without_the_coupling_eV": 0.82, "r²SCAN_gap_with_the_coupling_eV": 0.82, "valence_top_at": "Γ", "conduction_bottom_at": "near k = (0.48, 0.45, 0.49)", "valence_spin_splitting_meV": 0, "valence_spin_splitting_coefficient_α_eV_Å": 0, "conduction_spin_splitting_meV": 0, "conduction_spin_splitting_coefficient_α_eV_Å": 0}, "structure": {"origin_choice": 2, "cell": {"a": 5.91, "c": 11.531}, "sites": [["Ag", "8c", 0, 0, 0], ["Cd", "4b", 0, 0.25, 0.375], ["O", "16h", 0, 0.02, 0.7554]], "relaxed_in": "r²SCAN", "starting_structure": "a calculated one from the Materials Project"}, "ground_state": {"method": "r²SCAN", "program": "dft", "energy_above_hull_meV_per_atom": 117, "magnetic_order": "none"}, "notes_on_the_results": {"notes": ["Without the coupling, neither edge is a threefold level that lies clear of the other bands, so no split-off energy is given.", "The remaining notes are on the crystal's structure and ground state.", "The crystal lies 117 meV per atom above another structure of this formula, one built by analogy with a form of Cu₂CdO₄, in space group I4_1/a."]}, "run_times": {"this_property": ["r²SCAN+SOC single point with band energies (14 atoms, 75 k-points, with a search for the band edges over many further k-points): 12 s on 16 vCPUs (AMD EPYC)."]}}